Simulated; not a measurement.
{"formula": "CoRh2Ir", "space_group": "I4/mmm", "property": "altermagnetism and spin splitting", "method": {"name": "r²SCAN", "program": "dft", "known_error": "Its classing of a given order agreed with a second analysis for all 137 antiferromagnets in our tests, so it is as sure as the calculated order and structure."}, "notes": ["In the calculated order, spins are opposed in half of the Co–Co pairs at 3.76 Å and in half at 4.61 Å. The real crystal's pattern can be another.", "The values leave out spin–orbit coupling.", "The remaining notes are on the crystal's structure and ground state.", "r²SCAN puts the magnetic metals Cr, Fe and Co too low in energy beside many of their compounds, so one that has been made can seem unstable, most of all where that element is among its competing phases.", "r²SCAN can give a metal moments that are too large, or that the real one lacks, and can choose the wrong order."], "caution": "The crystal's structure or ground state is in some doubt; see the notes after the results.", "values": {"is_altermagnet": false, "largest_spin_moment_within_a_sphere_μB": 2.11}, "structure": {"cell": {"a": 3.756, "c": 7.524}, "sites": [["Co", "2a", 0, 0, 0], ["Rh", "4d", 0, 0.5, 0.25], ["Ir", "2b", 0, 0, 0.5]], "relaxed_in": "r²SCAN", "starting_structure": "a calculated one from the Alexandria database"}, "ground_state": {"method": "r²SCAN", "program": "dft", "energy_above_hull_meV_per_atom": 41, "magnetic_order": "antiferromagnetic"}, "notes_on_the_results": {"notes": ["It isn't an altermagnet, since a translation takes one spin's atoms to the other's, which makes the two spins' bands the same at every k-point. None of the orders that were searched is one.", "The remaining notes are on the crystal's structure and ground state.", "In its magnetic order, a distortion strains the crystal by up to 0.3% and shifts atoms by up to 0.01 Å, which is averaged out in the structure that is given."]}}